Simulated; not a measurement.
{"formula": "SrBr2", "space_group": "Pnma", "property": "lattice thermal conductivity", "of": {"temperature_K": 600}, "method": {"name": "the phonons' Boltzmann equation with three-phonon, four-phonon and isotope scattering, and wave-like tunnelling between branches, on forces from r²SCAN+rVV10", "program": "The DFT code, phono3py 4.13 and FourPhonon 1.3, with our own scripts for the force constants", "known_error": "In our tests near 300 K, some in PBEsol, crystals that were too anharmonic for this method or had imaginary modes came out at 0.3 to 4 times the measured value."}, "notes": ["An element's sites are numbered in the order in which the structure lists them.", "Wavevectors q are in the reciprocal axes of the conventional cell.", "The remaining notes are on the crystal's structure and ground state.", "A real form can lie above another if it is made at high pressure or temperature. DFT can also misrank two forms, as r²SCAN puts rutile above anatase, and hcp Co above bcc.", "The gap of a halide in r²SCAN+rVV10 is typically 25 to 35% too narrow, by our tests."], "caution": "Some of these results are doubtful; see the notes after them.", "structure": {"cell": {"a": 11.279, "b": 4.675, "c": 7.753}, "sites": [["Sr", "4c", 0.1684, 0.25, 0.1377], ["Br", "4c", 0.3781, 0.25, 0.8833], ["Br", "4c", 0.3905, 0.25, 0.3817]], "relaxed_in": "r²SCAN+rVV10", "starting_structure": "a calculated one from the Materials Project"}, "values": {"conductivity_W_per_m_K": null}, "ground_state": {"method": "r²SCAN+rVV10", "program": "dft", "energy_above_hull_meV_per_atom": 12, "magnetic_order": "none"}, "notes_on_the_results": {"notes": ["The conductivity isn't settled, since in displacements as large as thermal motion's at 600 K the cubic forces are 35.6% of the harmonic ones, and we trust force constants of the lattice at rest only up to 30%. Its phonons' widths are on average 6.4% of their frequencies. The fitted force constants give no imaginary phonon.", "The solution itself came to 0.82 W/(m K), as a mean over directions. That and the figures below may be far off, and count as no values. In our tests, crystals that were too anharmonic mostly came out at 0.4 to 0.9 times their measured conductivities, but CuI at 4 times. The force constants were fitted to the forces in 118 randomly displaced supercells, with Born charges found by perturbation theory with r²SCAN.", "By direction, the solution came to 0.72 W/(m K) along a, 0.88 along b and 0.86 along c.", "The heat capacity is 1.21 MJ/(m³ K). In displacements as large as classical thermal motion's, the cubic forces are 36% of the harmonic ones. The strongest bonds set that figure, which says little of a loosely held atom. Over all the modes, most of which carry little heat, the phonons' widths are on average 6.4% of their frequencies. Four-phonon collisions make 14% of the scattering of those that carry the heat.", "Half of the heat is carried by phonons below 28 cm⁻¹, and nine tenths below 88, in a spectrum that reaches 183. Half is carried by free paths of over 11 nm, in modes that hold 1.3% of the heat capacity. Half is carried by phonons that are faster than 1.5 km/s, and half by those that live longer than 6.1 ps. These medians follow whichever modes still carry the heat, so more scattering can raise them.", "By frequency, in steps of 20 cm⁻¹ from zero, the shares of the heat are 31, 37, 15, 6, 3 and 4%, with 4% above 120. By branch, counted from the lowest at each wavevector, the first 6 carry 21, 27, 20, 7, 5 and 2%, and the other 30 together 19%.", "These are the 8 modes with the largest shares of the heat on this mesh of 675 wavevectors, each with its number of equivalent wavevectors, its frequency, speed and lifetime, and their joint share: branch 3 at q = (0, 0, 1/9), ×2, 16 cm⁻¹, 3.2 km/s, 34 ps, 2.7%; branch 2 at q = (0, 1/15, 1/9), ×4, 11 cm⁻¹, 1.7 km/s, 60 ps, 2.2%; branch 2 at q = (1/5, 1/15, 1/9), ×8, 16 cm⁻¹, 1.8 km/s, 25 ps, 2.1%; branch 3 at q = (0, 1/15, 0), ×2, 13 cm⁻¹, 2.8 km/s, 34 ps, 2.0%; branch 2 at q = (0, 1/15, 0), ×2, 9 cm⁻¹, 1.8 km/s, 76 ps, 1.9%; branch 2 at q = (1/5, 0, 0), ×2, 11 cm⁻¹, 1.8 km/s, 56 ps, 1.8%; branch 3 at q = (1/5, 1/15, 1/9), ×8, 27 cm⁻¹, 2.9 km/s, 7.8 ps, 1.7%; branch 3 at q = (0, 1/15, 1/9), ×4, 20 cm⁻¹, 3.0 km/s, 14 ps, 1.6%. The modes nearest Γ also stand for the longer waves that the mesh misses, so their shares, and those of the lowest frequencies, depend on the mesh.", "It would be 15% higher without four-phonon scattering, the same with one isotope of each element, and 1% lower by relaxation times, which treat every collision as resisting the flow. Tunnelling between modes gives 18% of it, or 0.15 W/(m K), which is left out of the shares of the heat above. Our own correction for the longest sound waves, which phono3py's mesh samples poorly, gives 9% of the conductivity. In grains of 100 nm, whose walls scatter every phonon, it is 0.69 W/(m K), or 84% as much. That includes 0.15 W/(m K) of tunnelling, which was calculated again with the walls' scattering added to the modes' widths. Of the heat in those grains, tunnelling aside, half is carried below 34 cm⁻¹ and nine tenths below 98, and the lowest three branches carry 61%. With tunnelling, the conductivity within such a grain is 0.61 W/(m K) along a, 0.74 along b and 0.73 along c. Tunnelling isn't calculated again for the mean values without four-phonon scattering and with one isotope of each element, but is held at 0.15 W/(m K).", "By the fitted force constants, the lowest optical mode at Γ is 32 cm⁻¹, moving the atoms mostly along c, with 60% of its kinetic energy on Br (37% on Br1 and 23% on Br2) and 40% on Sr; and the lowest mode of the waves that double the cell, at q = (1/2, 0, 0), is 21 cm⁻¹, moving the atoms mostly along c, with 64% of its kinetic energy on Br (34% on Br1 and 30% on Br2) and 36% on Sr. Under 40 cm⁻¹ the fit can be off by tens of cm⁻¹, and can hide a weak instability. A mode can be low because its atoms are heavy, so these shares needn't show which atom is held most loosely.", "At 600 K its phonons are strongly damped. Heat then also shifts their frequencies, which is left out, and can change the value by a third or more.", "A separate calculation of its harmonic spectrum, by frozen waves, found no imaginary mode at its own wavevectors.", "The remaining notes are on the crystal's structure and ground state.", "The crystal lies 12 meV per atom above another structure of this formula, a measured one (COD 1535424) in space group P4/n."]}, "run_times": {"this_property": ["Drawing of randomly displaced supercells: 1 s on 4 vCPUs (Intel Xeon).", "r²SCAN+rVV10 single point, 78 runs: from 4 s (36 atoms, 4 k-points) to 19 s (60 atoms, 6 k-points) on 16 vCPUs, summing to 12 min.", "r²SCAN+rVV10 single point, 44 runs: from 15 s (36 atoms, 2 k-points) to 31 s (48 atoms, 2 k-points) on 4 vCPUs (AMD EPYC), summing to 15 min.", "r²SCAN DFPT permittivity and Born charges with their ground state (12 atoms, 30 k-points, further k-points of its own for the field's response): 17 s on 16 vCPUs (AMD EPYC).", "phono3py and FourPhonon, phonon Boltzmann transport with three-phonon scattering and randomly sampled four-phonon processes, after a fit of force constants to given forces (12 atoms, 675 three-phonon q-points): 3.7 min on 16 vCPUs (AMD EPYC).", "Together these used 5.3 vCPU-hours."]}}